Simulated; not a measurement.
{"fragment": "CH3N(C)CH2CH2N(CH2)CH3", "formula": "C6H12N2", "face": "NiAl(110)", "about": "Part of a network of reactions for the thermal atomic layer deposition of NiAl on itself. The slab was cut from the crystal at rev-vdW-DF2's lattice (a = 2.881 Å), and is 6.2 Å thick, with its lowest 50% of atoms held and Al and Ni outermost. In rev-vdW-DF2 it had the lowest surface energy of 8 endings of 5 low-index faces that aren't polar, each in its smallest cell, at chemical potentials midway between those of the film's equilibria with its two neighbouring solids. In rev-vdW-DF2's tests of this slab with Cl, CO and an adatom, a finer k-mesh than the energies' moved an energy of adsorption by up to 0.02 eV (1.2%), a wider cell (where the site was the same) by 0.01 eV (1.1%), and more held layers by 0.04 eV (2.9%), where the percentages are of those energies' mean size.", "method": "Plane-wave PAW DFT. rev-vdW-DF2 made the structures and vibrations, from starts that learned potentials proposed, and r²SCAN+rVV10, optB88-vdW and RPBE are single points on those structures. optB88-vdW is close kin to rev-vdW-DF2, so their agreement shows little, and RPBE has no dispersion, so it binds large fragments too weakly. A star marks what is adsorbed. Each fragment is alone in its cell on a clean face, where a film that grows is crowded and rough. Energies are electronic, with no zero-point energy unless they say so. The slab is Al32Ni32, with its lowest 32 atoms held, in a cell of 0.94 nm² by 22.5 Å, with a dipole correction. Its k-mesh is 2×2 shifted for structures and 3×3 for energies, which are extrapolated from a Gaussian smearing of 0.2 eV. Each energy had a search for lower electronic states. rev-vdW-DF2's also tested for a magnet, and the other methods have spin only where it found one. Free molecules and solids were relaxed in rev-vdW-DF2 too, in cells and meshes of their own, and each method has one cutoff for them and the slab. Atoms count as bonded within 1.22 times the sum of their covalent radii plus 0.1 Å, and hollows of different stacking aren't told apart. Wavenumbers are with the slab held still, so by the reduced mass the stretch of a bond to one of its atoms is too low, by up to about half where that atom is much the lighter.", "search": "The learned potential PET-MAD relaxed 112 starts, which were made by docking it at random sites. It then tried 96 changes to the lowest. Another learned potential relaxed 144 more starts. DFT relaxed 5 of the proposed structures.", "known_errors": ["Against 9 binding energies of H, O and small molecules on Ru, Rh and Ir, derived from measurements, the mean absolute error was 0.33 eV (29% of the mean size) in rev-vdW-DF2, 0.49 (43%) in r²SCAN+rVV10, 0.33 (29%) in optB88-vdW and 0.29 (25%) in RPBE. In rev-vdW-DF2, all of them were too strong. RPBE's error is mostly that of NH₃ and two alkanes, which it binds too weakly or not at all. In rev-vdW-DF2, 7 differences between them of over 0.2 eV (0.61 on average) were 25% off, and 100% had the right sign. So rev-vdW-DF2 missed our pass mark (0.2 eV and 25%, with differences under 50% off and 85% right in sign). Trends between faces are barely tested. No measured case had a halogen, a precursor or a large ligand, or was on Mo or a compound.", "A random 75 early fragments were searched again, about three times as hard and from another seed. In rev-vdW-DF2 that found a state over 0.1 eV lower (3% of a mean formation energy) in 6 of them, by at most 0.8 eV. The larger ones among them had had about 50 to 65 starts on PET-MAD, where later ones have 112."], "first_starts_that_became_something_else_on_PET-MAD": {"cyclo[CCH2N(CH3)CH2CH2N(CH3)]*": 3, "CH3N(CH)CH2CH2N(CH)CH3*": 1}, "formation_energy_eV": {"reaction": "6 CH4(g) + 2 NH3(g) → CH3N(C)CH2CH2N(CH2)CH3* + 9 H2(g)", "rev-vdW-DF2": 6.6, "r²SCAN+rVV10": 7.28, "optB88-vdW": 6.57, "RPBE": 9.51, "range": "2.94 eV, 39% of their mean size (0.71 eV without RPBE)", "signs": "agree"}, "in_rev-vdW-DF2": {"bonded": "C to 2 Al and 2 Ni; N to 1 Al; C to 1 Ni", "bonds_to_the_slab_Å": {"C1–Ni(s)": [1.92, 1.92], "C1–Al(s)": [2.24, 2.36], "N13–Al(s)": [2.14], "C14–Ni(s)": [2.04]}, "own_bonds_Å": {"C1–N2": 1.36, "N2–C3": 1.46, "N2–C7": 1.46, "C7–C10": 1.53, "C10–N13": 1.5, "N13–C14": 1.51, "N13–C17": 1.48}, "bader_charge_e": -1.33, "bader_charges_e": {"C1": -0.49, "N2": -1.08, "C3": 0.32, "C7": 0.33, "C10": 0.3, "N13": -1.09, "C14": -0.04, "C17": 0.28}, "work_function_eV": {"clean": 4.89, "with_it": 3.21}, "d_band_centre_of_the_bonded_atoms_when_clean_eV": -1.53, "largest_move_of_a_slab_atom_Å": 0.24, "wavenumbers_cm-1": "68 82 96 115 122 180 213 230 257 270 298 323 341 385 427 461 526 548 580 664 740 799 851 943 974 1006 1053 1054 1080 1093 1129 1152 1167 1224 1234 1278 1331 1349 1352 1384 1388 1404 1408 1414 1422 1423 1432 1443 2876 2884 2887 2905 2910 2939 2945 2954 2958 2966 3008 3016", "poses_and_their_eV_above_it_on_the_structures_mesh": [["C to 2 Al and 2 Ni; N to 1 Al; C to 1 Ni", 0.0], ["C to 2 Al and 2 Ni; N to 1 Al; C to 1 Al and 1 Ni", 0.0], ["C to 2 Al and 2 Ni; N to 1 Al; C to 1 Ni", 0.04], ["C to 2 Al and 2 Ni; N to 1 Al; C to 1 Ni", 0.06]], "structure_Å": "C1 0.00 0.00 1.03; N2 0.01 -0.18 2.38; C3 0.67 0.74 3.30; H4 1.43 1.30 2.74; H5 -0.05 1.45 3.73; H6 1.15 0.18 4.12; C7 -0.82 -1.22 2.99; H8 -1.64 -1.44 2.28; H9 -1.27 -0.82 3.92; C10 -0.14 -2.53 3.37; H11 -0.93 -3.16 3.82; H12 0.64 -2.37 4.15; N13 0.50 -3.35 2.28; C14 1.86 -2.82 1.88; H15 1.90 -1.76 2.19; H16 2.64 -3.32 2.49; C17 0.65 -4.71 2.84; H18 1.21 -4.67 3.79; H19 -0.34 -5.16 3.00; H20 1.20 -5.34 2.12; Al(s) -1.69 1.27 -0.01; Al(s) 1.63 -1.03 -0.10; Ni(s) -0.93 -1.16 -0.17; Ni(s) 0.86 1.37 0.01; Al(s) -0.11 -3.45 0.23; Ni(s) 2.42 -3.35 -0.01"}, "run_times": ["a search for a fragment's poses with the learned potential PET-MAD (84 atoms): 752 s on 16 vCPUs (AMD EPYC).", "relaxations with a learned potential, and not DFT (84 atoms): 26 s on one shared H100.", "rev-vdW-DF2 relaxation of a slab, 6 runs (64 to 84 atoms): 23 to 374 s each on 16 vCPUs (AMD EPYC, Intel Xeon).", "rev-vdW-DF2 single point on a slab, with a search for lower electronic states, 4 runs (64 to 84 atoms): 11 to 479 s each on 16 vCPUs (AMD EPYC, Intel Xeon).", "r²SCAN+rVV10 single point on a slab, with a search for lower electronic states, 2 runs (64 to 84 atoms): 71 to 144 s each on 16 vCPUs (AMD EPYC).", "optB88-vdW single point on a slab, with a search for lower electronic states, 2 runs (64 to 84 atoms): 18 to 31 s each on 16 vCPUs (AMD EPYC).", "RPBE single point on a slab, with a search for lower electronic states, 2 runs (64 to 84 atoms): 17 to 69 s each on 16 vCPUs (AMD EPYC, Intel Xeon).", "rev-vdW-DF2 force constants of an adsorbate by finite differences in the DFT code, 4 runs (84 atoms): 267 to 309 s each on 16 vCPUs (AMD EPYC, Intel Xeon)."]}